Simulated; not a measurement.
{"formula": "Cs2Mo15S19", "space_group": "R-3c", "property": "relaxed structure and formation energy", "method": {"name": "r²SCAN", "program": "dft", "known_error": "On compounds other than oxides and halides in our tests, it missed measured formation enthalpies by 0.06 eV per atom and volumes by 1.6% on average. Its competing phases and elements may have used any of our builds. Put on one zero, their energies agreed within 0.13 meV per atom in nine of ten, but about one magnetic run in fifty ended in another state."}, "notes": ["A learned potential took the relaxation's first steps, and DFT finished it. No distortion of lower symmetry was looked for, except any that an order of spins or orbitals brings, so the crystal may be unstable against one.", "The hull is built from a list of measured and predicted phases of these elements, in the same method. Most of those were relaxed by a learned potential and then loosely by DFT, which in a few left the potential's cell as it was.", "In our tests the cohesive energies of 22 transition metals missed by 0.4 eV per atom on average, and a compound carries its elements' errors in proportion.", "The states at the Fermi level are averaged over about 0.1 eV.", "A label such as Mo1 counts that element's sites, in the structure's order.", "The formation energy is relative to bcc Cs, bcc Mo and orthorhombic S₈.", "Our list of phases has no other structure of this formula, so none was compared."], "caution": "Some of these results are doubtful; see the notes after them.", "structure": {"cell": {"a": 9.579, "c": 56.645}, "sites": [["Cs", "12c", 0, 0, 0.1139], ["Mo", "18e", 0.162, 0, 0.25], ["Mo", "36f", 0.0049, 0.1619, 0.7099], ["Mo", "36f", 0.0158, 0.1679, 0.9799], ["S", "12c", 0, 0, 0.0529], ["S", "12c", 0, 0, 0.177], ["S", "18e", 0.7027, 0, 0.25], ["S", "36f", 0.0118, 0.2996, 0.2861], ["S", "36f", 0.0236, 0.3842, 0.6833]], "relaxed_in": "r²SCAN", "before_relaxation": {"source": "a measured one from the Crystallography Open Database", "space_group": "R-3c", "cell": {"a": 9.501, "c": 56.42}, "sites": [["Cs", "12c", 0, 0, 0.1135], ["Mo", "18e", 0.1634, 0, 0.25], ["Mo", "36f", 0.0069, 0.1663, 0.7097], ["Mo", "36f", 0.0178, 0.1714, 0.9798], ["S", "12c", 0, 0, 0.0531], ["S", "12c", 0, 0, 0.1767], ["S", "18e", 0.6999, 0, 0.25], ["S", "36f", 0.015, 0.3023, 0.2862], ["S", "36f", 0.0194, 0.3854, 0.6833]]}}, "values": {"formation_energy_eV_per_atom": -0.89, "energy_above_hull_meV_per_atom": 19, "cohesive_energy_eV_per_atom": 4.83, "band_gap_eV": 0.0, "states_at_fermi_level_per_eV_per_atom": 0.4, "unenhanced_sommerfeld_coefficient_mJ_per_K2_per_mol_of_atoms": 0.93, "density_g_per_cm3": 5.12, "volume_Å3_per_atom": 20.84, "magnetic_order": "antiferromagnetic", "kind_of_order_is_decided_in_this_method": false, "net_moment_μB_per_formula_unit": 0.0, "dimensions_of_bonding": 3, "is_polar": false, "nearest_neighbours_Å": {"Mo–S": 2.4, "Cs–S": 3.33}, "neighbours": {"Cs": "11 S at 3.33 to 3.80 Å", "Mo1": "4 S (2 at 2.40 and 2 at 2.47 Å) and 6 Mo (2 at 2.69, 2 at 2.73 and 2 at 2.77 Å)", "Mo2": "5 S at 2.41 to 2.63 Å and 4 Mo (2 at 2.65, 1 at 2.73 and 1 at 2.77 Å)", "Mo3": "5 S at 2.41 to 2.48 Å and 4 Mo (2 at 2.66 and 2 at 2.75 Å)", "S1 and S2": "3 Mo at 2.41 Å and 1 Cs at 3.45 to 3.58 Å", "S3": "4 Mo (2 at 2.47 and 2 at 2.63 Å) and 2 Cs at 3.80 Å", "S4": "4 Mo at 2.40 to 2.48 Å and 1 Cs at 3.33 Å", "S5": "4 Mo at 2.46 to 2.54 Å and 1 Cs at 3.80 Å"}, "lowest_mixture_of_other_formulas": [{"formula": "MoS2", "space_group": "P6_3/mmc", "share_of_atoms": 0.542, "formation_energy_eV_per_atom": -0.977, "structure_is_from": "the Materials Project"}, {"formula": "CsMo3S3", "space_group": "P6_3/m", "share_of_atoms": 0.389, "formation_energy_eV_per_atom": -0.976, "structure_is_from": "the Materials Project"}, {"formula": "Mo", "share_of_atoms": 0.069}], "energy_above_that_mixture_meV_per_atom": 19}, "measured": ["Measured at an unlisted temperature: a = 9.501 Å and c = 56.420 Å (Picard et al., Acta Crystallographica C, 2004; COD 2014025). The relaxed volume is 2.0% larger. In the measured cell, the relaxed fractional coordinates put every atom within 0.05 Å of its measured place.", "Measured: volume 20.42 Å³/atom (293 K, diffraction)."], "notes_on_the_results": {"notes": ["Through its 4 S, Mo1 shares edges with 4 Mo, and corners with 4 Mo (Mo–S–Mo 66 to 137°). Through their 5 S, Mo2 and Mo3 each share edges with 5 Mo, and corners with 4 Mo (Mo–S–Mo 120 to 137°). That count leaves out Cs.", "The relaxed crystal is itself among the listed phases, one from the Materials Project, and the Materials Project or the COD lists a sample in its space group.", "The magnetic order is undecided, since the lowest states are too close to rank with confidence. DFT often gives a metal weak moments that the real one lacks, so this one's may not be real."]}, "run_times": {"relaxation_and_ground_state": ["The learned potential PET-MAD, first guess at the structure, which DFT may not use (72 atoms): 13 s on 4 vCPUs (AMD EPYC).", "r²SCAN single point, 37 runs: from 24 s (72 atoms, 32 k-points, light settings) to 17 min (72 atoms, 32 k-points, spin-polarised, light settings) on 16 vCPUs, summing to 3.0 h.", "r²SCAN single point (144 atoms, 64 k-points, spin-polarised): 16 min on 32 vCPUs (Intel Xeon).", "r²SCAN relaxation (72 atoms, 32 k-points, spin-polarised, 7 steps): 60 s on 16 vCPUs (AMD EPYC).", "r²SCAN single point with band energies (144 atoms, 64 k-points, bands at 44 k-points, spin-polarised): 24 min on 32 vCPUs (Intel Xeon).", "Together these used 69 vCPU-hours."]}}